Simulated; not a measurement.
{"title": "A matched pair for the selective deposition of HfO₂: Hf(NMe₂)₄, with triazole as the inhibitor, on W(110) and on Si₃N₄", "precursor": "Hf(NMe₂)₄ [tetrakis(dimethylamido)hafnium]", "inhibitor": "triazole [1,2,4-triazole]", "co-reactant": "H₂O [water]", "series": ["Selective deposition: each precursor, after triazole [1,2,4-triazole], on two surfaces. The first is bare W(110), and the second is amorphous Si₃N₄ with 4.3 NH₂ and 4.3 NH per nm²", "Selective deposition: Hf(NMe₂)₄ [tetrakis(dimethylamido)hafnium], after each inhibitor, on two surfaces. The first is bare W(110), and the second is amorphous Si₃N₄ with 4.3 NH₂ and 4.3 NH per nm²"], "method": "Plane-wave PAW DFT, on periodic slabs. Learned potentials quenched any glass and proposed the poses and paths, and r²SCAN+rVV10 refined the lowest, so it gives the structures, bond lengths and charges. The other functionals' energies are single points on those structures, with hybrids only where the slab has a gap. A lower pose or path may exist, and only a few sorts of first reaction were searched. On a layer those were up to three sorts at what is left of the surface, and one attack on the inhibitor.", "known_errors": "Such calculations failed our test of whether they predict a measured selectivity. A kinetic rule, which we fixed beforehand, turned their energies into a call of growth on one surface, on the other, or with no selectivity. It was right for 22 of 50 published cases (44%), where always saying “no selectivity” is right for 25. Of the 25 selective cases it got 6 and had 3 backwards, and it called 9 of the other 25 selective. Where all the functionals agreed it was right for 19 of 38. On 24 further cases it got 11, as does that same guess. This tests the slabs, the energies and that rule together, and says nothing of any one energy's accuracy. The simpler comparisons of rates that are given here weren't tested themselves, and neither they nor the methods' agreement should be read as a forecast of whether or where a film grows. Each surface is one small, ideal patch, which is taken to stay as it is. A rate is that of the most reactive site that was found, however scarce, so a face with few such sites can seem as reactive as one with many. Steps, grain boundaries, dirt, later reactions, the precursor's decomposition in the gas and the growth of nuclei are left out, so a ratio of first steps' rates isn't a film's selectivity. This method's transition states missed our check against measurements: r²SCAN+rVV10 put 18 of 19, mostly of small molecules on silicon and metals, lower against the gas than experiments do, and was off by 0.38 eV on average (76% of their mean size, or 3.7 decades in a rate at 250 °C), and rev-vdW-DF2 by 0.30 eV (59%). A second check judged r²SCAN+rVV10's mean errors by pass marks that we fixed beforehand. Its measurements are mostly of small molecules, and its desorptions mostly of weakly bound ones, near 200 K. The 55 free-energy barriers to desorption from metals were 22% off, mostly too high, which passes, but is no better than guessing one value for all (rev-vdW-DF2 was 30% off, mostly too low, and misses). Without Au and Ag r²SCAN+rVV10's error is 32%, which would miss. The 31 on bare oxides and graphite were 18% off, which passes (rev-vdW-DF2 was 29% off, and misses). The 20 prefactors of desorption were 1.5 decades off, mostly too high, which only just passes, but is no better than guessing one value for all. The 16 free-energy barriers to a first reaction on metals were 26% off, mostly too low, which misses (rev-vdW-DF2 was 26% off, mostly too low, and misses). The 14 free-energy barriers to a layer's decomposition on metals were 51% off, mostly too high, which misses, and is no better than guessing one value for all (rev-vdW-DF2 was 50% off, and misses). The worst was four times too high, in a perfect layer that left its fragments no free site, and 3 more layers gave no value. The 10 chances that a precursor reacts at a collision were 4.2 decades off, too high in 8, which misses, and is no better than guessing one value for all (rev-vdW-DF2 was 4.0 decades off, too high in 8, and misses). About half of those references are our estimates from the dose that saturates a face, whereas the calculation is for its best site. The 12 chances that H₂ or CH₄ reacts at a collision with a metal were 1.6 decades off, too high in 12, which passes (rev-vdW-DF2 was 1.0 decades off, too high in 10, and passes). The 43 full layers' densities were 27% off, which misses. On metals the outcome was right for 42 of 43 molecules that react on heating, and 18 of 27 that leave whole, which misses. Another 5 of its slowest cases hadn't ended. No rate was checked for a precursor of Mo, Ru or Hf, on a native oxide, or for any precursor on a layer. The Si₃N₄ slab isn't in its lowest form. The values here count from the slab as it was prepared, unless they say otherwise.", "definitions": "Energies are electronic ones, in eV, with no zero-point term. A binding energy, a top and a reaction energy count from the surface and the molecule apart, and are negative where they lie lower. A reaction's top is its highest saddle, or what stands in for one, and its products may lie higher still. Its barrier is that top above the whole molecule's bound state, as it's given. No barrier was searched between that state and the gas or a path's start, so the desorption barrier is taken as the binding's size. A reaction's values are those of the site where its path was followed, and its product may lie lower at another. A table of the fastest reaction's rates takes each method's own fastest at each temperature. But on a layer each reaction's way in from the gas was followed too, and gives the top where it's the harder step. A layer's loss counts from the intact layer, with any co-reactant apart. It's that of one of the better-held molecules, so a weaker one may go sooner, and the last ones later. A method that has no value for it is given r²SCAN+rVV10's in the fates. Those and the uptakes are a freshly dosed layer's, before any co-reactant. A star marks what is bound to the surface, and ·H a molecule or ligand that has taken up a hydrogen.", "rates": {"about": "Rates are by transition-state theory, from each named method's energies on r²SCAN+rVV10's structures, with a value for each temperature. The spread is the range of the methods' logarithms. rev-vdW-DF2 and optB88-vdW are close kin, so their agreement shows little. Gases are ideal, with their translation, rigid rotation, symmetry number and spin. Calculated vibrations are r²SCAN+rVV10's harmonic ones, of the whole molecule and of the surface's light atoms that it engages. A small imaginary one counts as real, and any under 50 cm⁻¹ is raised to that. Estimated vibrations come from a rule of ours, which turns a gas's rigid motions into soft vibrations and is fitted to calculated ones, so their prefactors are only typical ones. On 919 calculated states, most of them outside that fit, it misses the free energy's thermal part by 12% on average (about 13-fold in a rate at 280 °C), and by far more with bulky ligands, so it's shifted to match a like calculated state where there is one. For a bulky precursor that is bonded or reacting on an insulator's layer, that shift instead comes from fits of ours to how tightly its structure is held, made on about 4,000 calculated states. With each face left out in turn, they miss those states' thermal part by 5% on average (about threefold in a rate at 250 °C). They're less sure in the most crowded states, and at a top that is no saddle. On a conductor's layer the same fits are used, and are less sure, since they were made on insulators. They're corrected there by half of their mean miss on the clean face, for that precursor or else for others. Every site is taken to cover 0.2 nm², to match the calculated one, to ignore its neighbours and to trap each molecule that strikes it while it's empty. Desorption follows from that by detailed balance. “At once” marks a constant over kT/h, about 10¹³ s⁻¹, where this theory fails and no spread is given. A reaction's rate is how fast an unreacted site is converted for good, if that were its only reaction. A product can fall back until its by-product leaves, or until a further step uses it up, which is assumed to take a second. Only the time that a site spends unreacted is counted, so a rate can exceed that step's. A reaction with no barrier, whose product lies below the bound molecule, is taken straight from the gas, with no wait as that molecule, so its rate is an upper limit. A layer's group that leaves as a molecule counts as lost only once it's in the gas. An H atom that splits off an arriving molecule on a metal is assumed not to return. The rate includes the wait for a molecule, so it can't exceed the collisions, and methods that all reach that limit may still differ on the barrier. Tunnelling, other conformers and a weakly bound molecule's free gliding are left out, so the spread isn't the whole error. These are single steps on an ideal face, and not rates of growth.", "celsius": [150, 250, 350], "pressures_Pa": {"precursor": 10, "inhibitor": 100, "co-reactant": 100}}, "surfaces": {"W(110)": {"is": "bare W(110)", "work_function_eV": {"r²SCAN+rVV10": 4.99}}, "Si₃N₄": {"is": "amorphous Si₃N₄ with 4.3 NH₂ and 4.3 NH per nm²", "note": "This is one patch of 1.2 nm² of one glass, whose sites differ from each other and from other patches'. Its top has tetrahedra that share an edge, which may be unusually reactive.", "slab's_band_edges_from_the_vacuum_eV": {"r²SCAN+rVV10": {"highest_filled": -4.53, "lowest_empty": -0.76}, "HSE06-D3(BJ)": {"highest_filled": -5.15, "lowest_empty": -0.75}}}}, "precursor_on_the_clean_surfaces": {"W(110)": {"cell": "1.13 nm², 64 atoms before the gas, 3×3 k-points and 510 eV", "whole_molecule": {"held_by": "3 bonds between its Hf and the face's W and 3 bonds between its N and the face's W", "shortest_distances_Å": {"its Hf to the face's W": 2.97, "its N to the face's W": 2.3}, "its_most_stretched_bond": "Hf–N, by 7%", "bader_charge_of_the_bound_molecule_e": -0.37, "binding_energy_eV": {"r²SCAN+rVV10": -4.02, "rev-vdW-DF2": -3.41, "optB88-vdW": -3.36, "spread": "0.66 eV (16%)"}, "vibrations": "calculated", "desorption": {"log10_prefactor_per_second_at_250_C": 23.8, "log10_rate_constant_per_second": {"r²SCAN+rVV10": [-23.7, -14.6, -8.5], "rev-vdW-DF2": [-16.6, -8.8, -3.6], "optB88-vdW": [-15.9, -8.3, -3.2], "spread": [7.8, 6.3, 5.3]}}}, "fastest_reaction_by_r²SCAN+rVV10_at_250_C": {"equation": "Hf(NMe₂)₄ → C₈H₂₃HfN₄* + H*, by C–H scission", "sort": "scission of one of its C–H bonds", "lengths_at_its_top_Å": {"C–H, parting": 1.48}, "bader_charge_of_the_gas's_atoms_at_its_end_e": -1.24, "barrier_eV": {"r²SCAN+rVV10": 0.4, "rev-vdW-DF2": 0.37, "optB88-vdW": 0.44, "spread": "0.07 eV (18%)"}, "top_eV": {"r²SCAN+rVV10": -3.62, "rev-vdW-DF2": -3.04, "optB88-vdW": -2.92, "spread": "0.70 eV (19%)"}, "reaction_energy_eV": {"r²SCAN+rVV10": -4.89, "rev-vdW-DF2": -4.13, "optB88-vdW": -3.96, "spread": "0.93 eV (19%)"}, "vibrations": "calculated", "log10_prefactor_per_second_at_250_C": 13.2}, "log10_rate_of_the_fastest_reaction_per_site_per_second": {"r²SCAN+rVV10": [4.1, 4.1, 4.0], "rev-vdW-DF2": [4.1, 4.1, 4.0], "optB88-vdW": [4.1, 4.1, 4.0], "spread": [0.0, 0.0, 0.0]}, "other_reactions": [{"equation": "Hf(NMe₂)₄ → Hf(NMe₂)₃* + NMe₂*", "doubts": ["Some of these results are doubtful; see the notes after them."], "r²SCAN+rVV10": {"top_eV": -3.58, "reaction_energy_eV": -4.24}, "notes_on_the_results": {"doubts": ["At 250 °C its product mostly falls back.", "One of its bonds parts where no saddle was located, so its saddle is that of another stage."]}}]}, "Si₃N₄": {"cell": "1.16 nm², 105 atoms before the gas, 1×1 k-points and 510 eV", "doubts": ["Some of these results are doubtful; see the notes after them."], "whole_molecule": {"held_by": "1 bond between its N and the face's Si and 2 bonds between its Hf and the face's N", "shortest_distances_Å": {"its N to the face's Si": 1.94, "its Hf to the face's N": 2.43}, "its_most_stretched_bond": "Hf–N, by 20%", "bader_charge_of_the_bound_molecule_e": -0.08, "binding_energy_eV": {"r²SCAN+rVV10": -1.25, "rev-vdW-DF2": -0.98, "optB88-vdW": -1.29, "HSE06-D3(BJ)": -1.34, "ωB97M-V": -1.46, "spread": "0.48 eV (38%)"}, "vibrations": "calculated", "desorption": {"log10_prefactor_per_second_at_250_C": 23.6, "log10_rate_constant_per_second": {"r²SCAN+rVV10": [10.5, 13.0, "at once"], "rev-vdW-DF2": ["at once", "at once", "at once"], "optB88-vdW": [9.9, 12.6, "at once"], "HSE06-D3(BJ)": [9.3, 12.1, "at once"], "ωB97M-V": [7.9, 10.9, 13.0]}}}, "fastest_reaction_by_r²SCAN+rVV10_at_250_C": {"equation": "N–H* + Hf(NMe₂)₄ → N–Hf(NMe₂)₃* + HNMe₂", "doubts": ["Some of these results are doubtful; see the notes after them."], "sort": "exchange of its NMe₂ with the face's N–H", "lengths_at_its_top_Å": {"N–H, parting": 1.32, "H–N, forming": 1.27, "Hf–N, forming": 2.56}, "barrier_eV": {"r²SCAN+rVV10": 0.34, "rev-vdW-DF2": 0.35, "optB88-vdW": 0.35, "HSE06-D3(BJ)": 0.41, "ωB97M-V": 0.47, "spread": "0.13 eV (38%)"}, "top_eV": {"r²SCAN+rVV10": -0.91, "rev-vdW-DF2": -0.63, "optB88-vdW": -0.94, "HSE06-D3(BJ)": -0.93, "ωB97M-V": -0.99, "spread": "0.36 eV (40%)"}, "reaction_energy_with_the_by_product_in_the_gas_eV": {"r²SCAN+rVV10": -0.33, "rev-vdW-DF2": -0.21, "optB88-vdW": -0.4, "HSE06-D3(BJ)": -0.52, "ωB97M-V": -0.39, "spread": "0.31 eV (94%)"}, "the_same_with_the_product_settled_to_a_lower_form_which_the_rates_do_not_use_eV": {"r²SCAN+rVV10": -1.11, "rev-vdW-DF2": -0.92, "optB88-vdW": -1.14, "HSE06-D3(BJ)": -1.28, "ωB97M-V": -1.27, "spread": "0.36 eV (32%)"}, "desorption_barrier_of_the_by_product_eV": {"r²SCAN+rVV10": 0.65, "rev-vdW-DF2": 0.51, "optB88-vdW": 0.64, "HSE06-D3(BJ)": 0.53, "ωB97M-V": 0.73, "spread": "0.22 eV (34%)"}, "vibrations": "calculated", "log10_prefactor_per_second_at_250_C": 13.1, "notes_on_the_results": {"doubts": ["A neighbouring proton served, and at the path's end its group hasn't got the reacting group's own in return.", "On its path the molecule comes near its periodic image, so the values include that contact."]}}, "log10_rate_of_the_fastest_reaction_per_site_per_second": {"r²SCAN+rVV10": [3.3, 1.8, 0.5], "rev-vdW-DF2": [0.6, -0.8, -1.7], "optB88-vdW": [3.8, 2.1, 0.8], "HSE06-D3(BJ)": [3.8, 2.1, 0.7], "ωB97M-V": [3.9, 2.6, 1.1], "spread": [3.3, 3.4, 2.8]}, "other_reactions": [{"equation": "Hf(NMe₂)₄ → HfC₈H₂₄N₄*, with new covalent bonds, with further changes of bonds", "doubts": ["Some of these results are doubtful; see the notes after them."], "r²SCAN+rVV10": {"top_eV": 0.07, "reaction_energy_eV": -2.14}, "notes_on_the_results": {"doubts": ["Bonds other than its own changed too, and the energies include that.", "Its reaction energy is that of a lower form of the product, to which no way was calculated."]}}], "notes_on_the_results": {"doubts": ["The bound molecule has a bond far longer than in the gas (Hf–N, by 20%), so it's only loosely called whole."]}}}, "inhibitor_on_the_clean_surfaces": {"W(110)": {"cell": "1.13 nm², 64 atoms before the gas, 3×3 k-points and 510 eV", "whole_molecule": {"held_by": "3 bonds between its N and the face's W and 5 bonds between its C and the face's W", "shortest_distances_Å": {"its N to the face's W": 2.11, "its C to the face's W": 2.38}, "its_most_stretched_bond": "C–N, by 11%", "bader_charge_of_the_bound_molecule_e": -1.19, "binding_energy_eV": {"r²SCAN+rVV10": -2.57, "rev-vdW-DF2": -2.18, "optB88-vdW": -2.04, "spread": "0.53 eV (21%)"}, "vibrations": "calculated", "desorption": {"log10_prefactor_per_second_at_250_C": 18.7, "log10_rate_constant_per_second": {"r²SCAN+rVV10": [-11.9, -6.0, -2.1], "rev-vdW-DF2": [-7.2, -2.2, 1.2], "optB88-vdW": [-5.6, -0.9, 2.2], "spread": [6.3, 5.1, 4.3]}}}, "fastest_reaction_by_r²SCAN+rVV10_at_250_C": {"equation": "triazole → C₂H₂N₃* + H*, by C–H scission", "doubts": ["Some of these results are doubtful; see the notes after them."], "sort": "scission of one of its C–H bonds", "bader_charge_of_the_gas's_atoms_at_its_end_e": -1.47, "vibrations": "calculated", "notes_on_the_results": {"doubts": ["No barrier was found on the path to its product, so its rate is an upper limit.", "Its path starts from a shallow minimum 0.97 eV above the bound molecule in r²SCAN+rVV10, so a molecule that has settled needs at least that much."]}}, "log10_rate_of_the_fastest_reaction_per_site_per_second": {"r²SCAN+rVV10": [5.5, 5.4, 5.4], "rev-vdW-DF2": [5.5, 5.4, 5.4], "optB88-vdW": [5.5, 5.4, 5.4], "spread": [0.0, 0.0, 0.0]}, "other_reactions": [{"equation": "triazole → C₂H₃N₃*, with its ring open", "doubts": ["Some of these results are doubtful; see the notes after them."], "notes_on_the_results": {"doubts": ["Its reaction energy is that of a lower form of the product, to which no way was calculated."]}}, {"equation": "triazole → C₂H₂N₃* + H*, by N–H scission", "doubts": ["Some of these results are doubtful; see the notes after them."], "notes_on_the_results": {"doubts": ["Its reaction energy is that of a lower form of the product, to which no way was calculated."]}}]}, "Si₃N₄": {"cell": "1.16 nm², 105 atoms before the gas, 1×1 k-points and 510 eV", "whole_molecule": {"held_by": "1 hydrogen bond between its H and the face's N and 2 hydrogen bonds between its N and the face's H", "shortest_distances_Å": {"its H to the face's N": 1.88, "its N to the face's H": 2.15}, "its_most_stretched_bond": "N–H, by 3%", "bader_charge_of_the_bound_molecule_e": -0.04, "binding_energy_eV": {"r²SCAN+rVV10": -1.09, "rev-vdW-DF2": -1.03, "optB88-vdW": -1.14, "HSE06-D3(BJ)": -1.12, "ωB97M-V": -1.11, "spread": "0.11 eV (10%)"}, "vibrations": "calculated", "desorption": {"log10_prefactor_per_second_at_250_C": 17.2, "log10_rate_constant_per_second": {"r²SCAN+rVV10": [5.4, 7.7, 9.2], "rev-vdW-DF2": [6.2, 8.3, 9.7], "optB88-vdW": [4.8, 7.2, 8.8], "HSE06-D3(BJ)": [5.0, 7.3, 8.9], "ωB97M-V": [5.1, 7.5, 9.0], "spread": [1.4, 1.1, 0.9]}}}, "fastest_reaction_by_r²SCAN+rVV10_at_250_C": {"equation": "NH₂* + triazole → C₂H₂N₃* + NH₃", "doubts": ["Some of these results are doubtful; see the notes after them."], "sort": "condensation of its N–H with the face's N–H group", "lengths_at_its_top_Å": {"N–H, parting": 2.97, "H–N, forming": 1.01, "Si–N, forming": 1.86}, "barrier_eV": {"r²SCAN+rVV10": 1.41, "rev-vdW-DF2": 1.33, "optB88-vdW": 1.35, "HSE06-D3(BJ)": 1.44, "ωB97M-V": 1.42, "spread": "0.11 eV (8%)"}, "desorption_barrier_of_the_by_product_eV": {"r²SCAN+rVV10": 0.46, "rev-vdW-DF2": 0.43, "optB88-vdW": 0.48, "HSE06-D3(BJ)": 0.46, "ωB97M-V": 0.48, "spread": "0.05 eV (11%)"}, "vibrations": "calculated", "log10_prefactor_per_second_at_250_C": 12.4, "notes_on_the_results": {"doubts": ["Another proposed path, which might be lower, came to nothing in DFT."]}}, "log10_rate_of_the_fastest_reaction_per_site_per_second": {"r²SCAN+rVV10": [-2.3, -3.6, -2.9], "rev-vdW-DF2": [-3.3, -3.3, -2.7], "optB88-vdW": [-2.2, -2.4, -2.0], "HSE06-D3(BJ)": [-2.9, -3.5, -2.9], "ωB97M-V": [-2.4, -3.4, -2.8], "spread": [1.1, 1.2, 0.9]}, "other_reactions": [{"equation": "triazole → C₂H₂N₃* + H*, by N–H scission, opening one of the face's Si–N bonds", "doubts": ["Some of these results are doubtful; see the notes after them."], "notes_on_the_results": {"doubts": ["At 250 °C its product mostly falls back.", "Its top has no imaginary vibration among the atoms that were moved, so it's very flat, or needs more of the face to move.", "A path with a saddle 0.12 eV lower was passed over, for its poorer product or its other stages."]}}]}}, "inhibitor_layers": {"W(110)": {"form": "a layer of C₂H₃N₃ from triazole, held by N–W and C–W bonds (triazole → C₂H₃N₃*)", "doubts": ["Some of these results are doubtful; see the notes after them."], "molecules_in_the_cell": 4, "molecules_per_nm2": 2.7, "height_Å": 2.8, "bonds_to_the_face": {"C–W": {"for_each_molecule": 2.8, "mean_Å": 2.37}, "N–W": {"for_each_molecule": 6.0, "mean_Å": 2.14}}, "share_of_the_face_hidden_from_above": 0.72, "widest_opening_from_above_Å": 3.0, "widest_opening_with_one_missing_Å": 5.7, "energy_of_adding_the_first_eV": {"r²SCAN+rVV10": -5.58, "rev-vdW-DF2": -5.03, "optB88-vdW": -4.9, "spread": "0.68 eV (12%)"}, "notes_on_the_results": {"doubts": ["Its first molecule's energy is -5.58 eV in r²SCAN+rVV10, where the separate calculation of its reactions on the clean face gave -5.13, at another site or in another pose or cell."]}}, "Si₃N₄": {"form": "a layer of C₂H₂N₃ from triazole, held by N–Si bonds, in place of some of the face's NH₂ (triazole + NH₂* → C₂H₂N₃* + NH₃)", "molecules_in_the_cell": 4, "molecules_per_nm2": 3.4, "height_Å": 2.7, "bonds_to_the_face": {"N–Si": {"for_each_molecule": 1.0, "mean_Å": 1.78}}, "hydrogen_bonds": {"the face's N–H to its N": {"for_each_molecule": 1.2, "mean_Å": 2.07}}, "share_of_the_face_hidden_from_above": 0.63, "widest_opening_from_above_Å": 3.5, "widest_opening_with_one_missing_Å": 4.9, "face's_protons_left_in_the_cell": {"N–H": 7}, "energy_of_adding_the_first_eV": {"r²SCAN+rVV10": -0.5, "rev-vdW-DF2": -0.5, "optB88-vdW": -0.57, "HSE06-D3(BJ)": -0.56, "ωB97M-V": -0.54, "spread": "0.07 eV (14%)"}, "loss_by_heat": {"equation": "C₂H₂N₃* + H* → triazole", "doubts": ["Some of these results are doubtful; see the notes after them."], "top_eV": {"r²SCAN+rVV10": 1.73, "rev-vdW-DF2": 1.68, "optB88-vdW": 1.72, "HSE06-D3(BJ)": 1.77, "ωB97M-V": 1.8, "spread": "0.12 eV (7%)"}, "note": "In r²SCAN+rVV10 its top is crossed far faster than this, and the rate is set by the escape of what leaves.", "reaction_energy_with_the_by_product_adsorbed_eV": {"r²SCAN+rVV10": 1.72, "rev-vdW-DF2": 1.67, "optB88-vdW": 1.7, "HSE06-D3(BJ)": 1.74, "ωB97M-V": 1.73, "spread": "0.07 eV (4%)"}, "reaction_energy_with_the_by_product_in_the_gas_eV": {"r²SCAN+rVV10": 3.76, "rev-vdW-DF2": 3.52, "optB88-vdW": 3.67, "HSE06-D3(BJ)": 3.88, "ωB97M-V": 3.84, "spread": "0.36 eV (10%)"}, "vibrations": "calculated", "log10_rate_per_molecule_per_second": {"r²SCAN+rVV10": [-26.1, -17.7, -12.0], "rev-vdW-DF2": [-23.2, -15.4, -10.1], "optB88-vdW": [-24.9, -16.8, -11.3], "HSE06-D3(BJ)": [-27.4, -18.8, -13.0], "ωB97M-V": [-27.0, -18.4, -12.7], "spread": [4.2, 3.4, 2.9]}, "notes_on_the_results": {"doubts": ["A stretch of its way has no located saddle, and a higher one may lie there.", "The layer is crowded, in that its weakest molecule gains 0.5 eV less than a lone one in r²SCAN+rVV10. Any one molecule's loss can relieve that, so a fast loss may only thin the layer."]}}, "loss_by_H₂O": {"equation": "C₂H₂N₃* + H₂O → triazole + OH*", "doubts": ["Some of these results are doubtful; see the notes after them."], "top_eV": {"r²SCAN+rVV10": 1.52, "rev-vdW-DF2": 1.54, "optB88-vdW": 1.55, "HSE06-D3(BJ)": 1.75, "ωB97M-V": 1.67, "spread": "0.23 eV (15%)"}, "reaction_energy_with_the_by_product_in_the_gas_eV": {"r²SCAN+rVV10": -0.28, "rev-vdW-DF2": -0.27, "optB88-vdW": -0.19, "HSE06-D3(BJ)": -0.15, "ωB97M-V": -0.19, "spread": "0.13 eV (46%)"}, "vibrations": "calculated", "log10_rate_per_molecule_per_second": {"r²SCAN+rVV10": [-17.1, -13.6, -11.3], "rev-vdW-DF2": [-17.3, -13.8, -11.4], "optB88-vdW": [-17.4, -13.9, -11.5], "HSE06-D3(BJ)": [-19.8, -15.9, -13.2], "ωB97M-V": [-18.8, -15.1, -12.5], "spread": [2.7, 2.3, 1.9]}, "notes_on_the_results": {"doubts": ["Another proposed path, which might be lower, came to nothing in DFT.", "A stretch of its way has no located saddle, and a higher one may lie there.", "One of its bonds parts where no saddle was located, so its saddle is that of another stage.", "The layer is crowded, in that its weakest molecule gains 0.5 eV less than a lone one in r²SCAN+rVV10. Any one molecule's loss can relieve that, so a fast loss may only thin the layer."]}}, "notes_on_the_results": {"doubts": ["By r²SCAN+rVV10 this form wouldn't be taken up in 100 s at 100 Pa and then stay for a second, between 100 and 300 °C, so the layer may not form."]}}}, "precursor_on_a_full_layer": {"W(110)": {"cell": "1.48 nm², with 116 atoms in the slab and its layer, 2×2 k-points and a cutoff of 510 eV", "not_searched": ["No further reaction was searched, since in the learned potential the precursor reacts freely with the face itself."], "whole_molecule": {"held_by": "bonding of its Hf to an inhibitor's N", "shortest_distances_Å": {"its Hf to an inhibitor's N": 2.23}, "height_of_its_Hf_above_the_undisturbed_layer's_highest_heavy_atom_Å": 2.6, "bader_charge_of_the_bound_molecule_e": 0.06, "binding_energy_eV": {"r²SCAN+rVV10": -1.3, "rev-vdW-DF2": -1.15, "optB88-vdW": -1.51, "spread": "0.36 eV (28%)"}, "vibrations": "estimated", "desorption": {"log10_prefactor_per_second_at_250_C": 21.1, "log10_rate_constant_per_second": {"r²SCAN+rVV10": [5.4, 8.4, 10.4], "rev-vdW-DF2": [7.1, 9.8, 11.6], "optB88-vdW": [2.9, 6.4, 8.7], "spread": [4.2, 3.4, 2.9]}}}, "fastest_reaction_by_r²SCAN+rVV10_at_250_C": {"equation": "Hf(NMe₂)₄ → C₈H₂₃HfN₄* + H*, by C–H scission", "doubts": ["Some of these results are doubtful; see the notes after them."], "sort": "scission of one of its C–H bonds", "lengths_at_its_top_Å": {"C–H, parting": 1.66}, "barrier_eV": {"r²SCAN+rVV10": 0.28, "rev-vdW-DF2": 0.29, "optB88-vdW": 0.31, "spread": "0.03 eV (11%)"}, "top_eV": {"r²SCAN+rVV10": -1.02, "rev-vdW-DF2": -0.87, "optB88-vdW": -1.21, "spread": "0.34 eV (33%)"}, "reaction_energy_eV": {"r²SCAN+rVV10": -1.61, "rev-vdW-DF2": -1.38, "optB88-vdW": -1.73, "spread": "0.35 eV (22%)"}, "vibrations": "estimated", "log10_prefactor_per_second_at_250_C": 13.1, "notes_on_the_results": {"doubts": ["By r²SCAN+rVV10 at 250 °C its H could return within a second, so its rate holds only if that H is carried off."]}}}}, "precursor_on_a_layer_with_one_molecule_missing": {"W(110)": {"cell": "1.48 nm², with 108 atoms in the slab and its layer, 2×2 k-points and a cutoff of 510 eV", "not_searched": ["No further reaction was searched, since in the learned potential the precursor reacts freely with the face itself."], "whole_molecule": {"held_by": "bonding of its N to the face's W and bonding of its Hf to an inhibitor's N", "shortest_distances_Å": {"its Hf to an inhibitor's N": 2.45, "its N to the face's W": 2.26}, "height_of_its_Hf_above_the_undisturbed_layer's_highest_heavy_atom_Å": 1.4, "bader_charge_of_the_bound_molecule_e": -0.03, "binding_energy_eV": {"r²SCAN+rVV10": -2.05, "rev-vdW-DF2": -1.65, "optB88-vdW": -1.81, "spread": "0.40 eV (20%)"}, "vibrations": "estimated", "desorption": {"log10_prefactor_per_second_at_250_C": 23.5, "log10_rate_constant_per_second": {"r²SCAN+rVV10": [-0.7, 3.9, 7.0], "rev-vdW-DF2": [4.1, 7.8, 10.3], "optB88-vdW": [2.1, 6.3, 9.0], "spread": [4.8, 3.9, 3.3]}}}, "fastest_reaction_by_r²SCAN+rVV10_at_250_C": {"equation": "Hf(NMe₂)₄ → C₈H₂₃HfN₄* + H*, by C–H scission", "sort": "scission of one of its C–H bonds", "lengths_at_its_top_Å": {"C–H, parting": 1.55}, "barrier_eV": {"r²SCAN+rVV10": 0.79, "rev-vdW-DF2": 0.83, "optB88-vdW": 0.94, "spread": "0.15 eV (19%)"}, "top_eV": {"r²SCAN+rVV10": -1.27, "rev-vdW-DF2": -0.81, "optB88-vdW": -0.87, "spread": "0.46 eV (36%)"}, "reaction_energy_eV": {"r²SCAN+rVV10": -2.76, "rev-vdW-DF2": -2.16, "optB88-vdW": -2.15, "spread": "0.61 eV (22%)"}, "vibrations": "estimated", "log10_prefactor_per_second_at_250_C": 11.3}}, "Si₃N₄": {"note": "These take the layer as given, though r²SCAN+rVV10 doesn't show it to stay at 150 or 250 or 350 °C.", "cell": "1.16 nm², with 117 atoms in the slab and its layer, 1×1 k-points and a cutoff of 510 eV", "not_searched": ["The clean face's reaction Hf(NMe₂)₄ → HfC₈H₂₄N₄*, with new covalent bonds, with further changes of bonds wasn't searched here."], "whole_molecule": {"held_by": "bonding of its Hf to an inhibitor's N", "shortest_distances_Å": {"its Hf to an inhibitor's N": 2.46}, "height_of_its_Hf_above_the_undisturbed_layer's_highest_heavy_atom_Å": 0.6, "bader_charge_of_the_bound_molecule_e": -0.03, "binding_energy_eV": {"r²SCAN+rVV10": -1.36, "rev-vdW-DF2": -1.06, "optB88-vdW": -1.45, "HSE06-D3(BJ)": -1.17, "ωB97M-V": -1.58, "spread": "0.52 eV (38%)"}, "vibrations": "estimated", "desorption": {"log10_prefactor_per_second_at_250_C": 22.4, "log10_rate_constant_per_second": {"r²SCAN+rVV10": [7.3, 10.2, 12.1], "rev-vdW-DF2": [10.8, "at once", "at once"], "optB88-vdW": [6.2, 9.3, 11.4], "HSE06-D3(BJ)": [9.5, 12.0, "at once"], "ωB97M-V": [4.6, 8.1, 10.3], "spread": [6.2, null, null]}}}, "fastest_reaction_by_r²SCAN+rVV10_at_250_C": {"equation": "N–H* + Hf(NMe₂)₄ → N–Hf(NMe₂)₃* + HNMe₂", "sort": "exchange of its NMe₂ with the face's N–H", "lengths_at_its_top_Å": {"N–H, parting": 1.23, "H–N, forming": 1.35, "Hf–N, forming": 2.77}, "barrier_eV": {"r²SCAN+rVV10": 1.22, "rev-vdW-DF2": 1.17, "optB88-vdW": 1.16, "HSE06-D3(BJ)": 1.08, "ωB97M-V": 1.35, "spread": "0.27 eV (22%)"}, "top_eV": {"r²SCAN+rVV10": -0.14, "rev-vdW-DF2": 0.11, "optB88-vdW": -0.29, "HSE06-D3(BJ)": -0.09, "ωB97M-V": -0.23, "spread": "0.40 eV (286%)"}, "reaction_energy_with_the_by_product_in_the_gas_eV": {"r²SCAN+rVV10": -0.4, "rev-vdW-DF2": -0.16, "optB88-vdW": -0.47, "HSE06-D3(BJ)": -0.49, "ωB97M-V": -0.64, "spread": "0.48 eV (120%)"}, "desorption_barrier_of_the_by_product_eV": "The products lie under 0.1 eV higher apart than where the path ended, which may be a strained state.", "vibrations": "calculated and estimated", "log10_prefactor_per_second_at_250_C": 13.1}, "other_reactions": [{"equation": "[C₂H₂N₃]* + Hf(NMe₂)₄ → NMe₂* + [C₂H₂N₃]Hf(NMe₂)₃, where the inhibitor's group is in square brackets", "r²SCAN+rVV10": {"top_eV": 0.61, "reaction_energy_with_the_by_product_in_the_gas_eV": -0.81}}]}}, "comparison": {"about": "These are calculated steps on ideal slabs, and no forecast of whether or where a film grows, even where the methods agree. A rule that we built on such steps called 22 of 50 published cases of selective deposition rightly (44%), where always saying “no selectivity” gets 25. What follows comes from the same states as the rates above. The precursor's uptake is how often an empty site gains it for at least a second. Where the bound molecule stays that long, every collision is assumed to count, less any that a calculated saddle before that state turns back. Otherwise it's the collisions times the chance of its likeliest reaction that leaves its central atom there. It has a range where a product can fall back or carry that atom off, or where the whole molecule, if it ignored its neighbours, would fill most sites but leaves within a second, as the further step that uses that state up takes a second or no time. Where r²SCAN+rVV10 has a by-product leave within that second, its calculated exit is the further step, and gives no range. By our own criterion the inhibitor stays where a lone molecule takes the layer's form within 100 s at 100 Pa, and then can't return to the gas within a second. A form that loses an H to a metal, or an acidic one to a bare metallic nitride's N or a metal's adsorbed O (whose hop to the metal is assumed), stays instead unless it's over 0.2 eV uphill in free energy, with that H adsorbed or gone as H₂ at 0.1 Pa, and always where we lack the H's energy. The layer is then taken to be complete, unless heat removes one of its molecules, or takes one over the top of a scission on a metal (other than a β hydrogen's), within a second, which may only thin it, and the precursor then has no rate. Nor has it where a form that wouldn't last crosses such a top, or loses one of two fragments other than H, sooner than it returns to the gas. Otherwise, where no form stays the surface is taken to be clean, though a few molecules may still break there, and where only another form does, whose layer wasn't calculated, the precursor has no rate. A layer is full by our own cut-off on what a further molecule gains, and a missing molecule's site is as it was before the inhibitor came. Further bonds, cross-links and reactions of a molecule's leftover ligands are left out, and only a few sorts of loss were searched. A form that has given off a by-product is assumed not to return, though on a hydroxylated oxide it might, by taking a neighbouring OH's proton.", "the_inhibitor's_fate": {"W(110)": {"note": "These leave out its decomposition, which has no calculated rate.", "r²SCAN+rVV10": ["stays unless it decomposes", "stays unless it decomposes", "stays unless it decomposes"], "rev-vdW-DF2": ["stays unless it decomposes", "stays unless it decomposes", "stays unless it decomposes"], "optB88-vdW": ["stays unless it decomposes", "stays unless it decomposes", "stays unless it decomposes"]}, "Si₃N₄": {"r²SCAN+rVV10": ["reacts too slowly to stay", "reacts too slowly to stay", "reacts too slowly to stay"], "rev-vdW-DF2": ["reacts too slowly to stay", "reacts too slowly to stay", "reacts too slowly to stay"], "optB88-vdW": ["reacts too slowly to stay", "reacts too slowly to stay", "stays"], "HSE06-D3(BJ)": ["reacts too slowly to stay", "reacts too slowly to stay", "reacts too slowly to stay"], "ωB97M-V": ["reacts too slowly to stay", "reacts too slowly to stay", "reacts too slowly to stay"]}}, "log10_of_the_precursor's_uptake_on_W(110)_over_that_on_Si₃N₄": {"without the inhibitor": {"r²SCAN+rVV10": [0.8, 2.3, 3.5], "rev-vdW-DF2": [3.5, 4.9, 5.8], "optB88-vdW": [0.3, 1.9, 3.3], "spread": [3.2, 3.0, 2.5]}}, "at_250_C": {"the inhibitor": "By r²SCAN+rVV10, on W(110) the inhibitor stays unless it decomposes, and on Si₃N₄ it reacts too slowly to stay. On W(110) the layer's form comes from scission of its N–N bond, but a lone molecule mostly reacts by scission of one of its C–H bonds, from which no way to that form was calculated. On W(110) one more molecule would still lower the free energy, by about 1.8 eV, so a real layer is probably denser, and may block better. On W(110) no rate is given for the layer's loss by heat or H₂O. On Si₃N₄ the inhibitor would react in about 10^3.6 s, so a longer dose or a slightly lower barrier would leave some of it.", "without the inhibitor": "By r²SCAN+rVV10, on W(110) the precursor binds by 4.0 eV and stays, and is assumed to be taken up at every collision, which is an upper limit, as any barrier on its way in is left out. On Si₃N₄ the precursor is taken up by reacting (N–H* + Hf(NMe₂)₄ → N–Hf(NMe₂)₃* + HNMe₂), at about 10^2 s⁻¹. Its calculated uptake is at least tenfold faster on W(110) by all 3 methods. It's over 1 s⁻¹ on both by r²SCAN+rVV10 and optB88-vdW."}}}